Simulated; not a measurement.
{"formula": "Tl2YP2S7", "space_group": "C2/c", "property": "orbital make-up of the electronic states", "method": {"name": "r²SCAN+rVV10, with Löwdin's projections of the states", "program": "our DFT code", "known_error": "In our tests on 61 crystals, our DFT code and VASP agreed within 0.05 eV on a centre and 1 point on a share nine times in ten, but another choice of orbitals often changes a share by 10 to 60% of itself, and typically moves a centre by 0.1 eV, or by 0.3 for an early metal's d and 0.7 for a metal's p."}, "notes": ["Our DFT code projects the states on free atoms' orbitals, made orthogonal by Löwdin's method, and our own script averages over energy, so counts and shares are approximate.", "A shell's centre is the mean energy of the middle 80% of its filled states, over all its element's atoms, and its marks are the means around their 10% and 90% points. Its count includes its share of the bonds, so a formally empty shell has one too.", "Energies are from the valence-band top, and states are counted down to −17 eV. A shell may have gaps between its marks, so its centre is a mean and needn't be a level. Weight in a distant band can pull a mark far out, and the centre too.", "The shares of the highest filled and the lowest empty state are means over any states that are degenerate with them. Those within 0.3 eV can differ, since a flatter band nearby can outweigh that state.", "The rest of the states lies in shells that aren't named, such as most elements' outer s, or in no orbital, as between the atoms. Most metals' empty p shells aren't projected on, so their neighbours' counts and shares take in part of that weight.", "The d shell of Y is wide enough to take in part of the neighbours' states, so its weight in the filled states can be too high.", "These states are calculated without spin–orbit coupling, which would split Tl 6p.", "The remaining notes are on the crystal's structure and ground state.", "The gap in r²SCAN+rVV10 is typically 20 to 30% too narrow, by our tests."], "caution": "The crystal's structure or ground state is in some doubt; see the notes after the results.", "values": {"filled_shells": {"Tl 6s": {"electrons_per_atom": 2.0, "centre_eV": -3.7, "lower_mark_eV": -5.4, "upper_mark_eV": -0.8}, "Tl 6p": {"electrons_per_atom": 0.8, "centre_eV": null, "lower_mark_eV": null, "upper_mark_eV": -0.9}, "Y 4d": {"electrons_per_atom": 1.7, "centre_eV": null, "lower_mark_eV": null, "upper_mark_eV": -0.8}, "P 3p": {"electrons_per_atom": 2.9, "centre_eV": null, "lower_mark_eV": null, "upper_mark_eV": -3.3}, "S 3p": {"electrons_per_atom": 4.6, "centre_eV": -2.26, "lower_mark_eV": -5.7, "upper_mark_eV": -0.5}}, "shares_within_0.3_eV_of_the_valence_band_top_percent": {"S 3p": 89, "Tl 6s": 4, "Y 4d": 1, "P 3p": 1, "Tl 6p": 1, "the rest": 3}, "shares_within_0.3_eV_of_the_conduction_band_bottom_percent": {"S 3p": 29, "Y 4d": 21, "Tl 6p": 17, "P 3p": 3, "Tl 6s": 1, "the rest": 29}, "shares_of_the_highest_filled_state_percent": {"S 3p": 98, "the rest": 1}, "shares_of_the_lowest_empty_state_percent": {"S 3p": 30, "Tl 6p": 18, "Y 4d": 18, "P 3p": 2, "Tl 6s": 1, "the rest": 31}}, "structure": {"cell": {"a": 22.767, "b": 6.635, "c": 18.427, "beta": 121.26}, "sites": [["Tl", "8f", 0.0112, 0.0338, 0.3797], ["Tl", "8f", 0.1825, 0.4867, 0.5251], ["Y", "8f", 0.1589, 0.4503, 0.7389], ["P", "8f", 0.0502, 0.468, 0.8104], ["P", "8f", 0.1653, 0.0113, 0.1378], ["S", "8f", 0.026, 0.4716, 0.9002], ["S", "8f", 0.0994, 0.2153, 0.8077], ["S", "8f", 0.0997, 0.2273, 0.5868], ["S", "8f", 0.1023, 0.2879, 0.3067], ["S", "8f", 0.1066, 0.265, 0.1063], ["S", "8f", 0.2221, 0.042, 0.7667], ["S", "8f", 0.231, 0.0234, 0.0941]], "relaxed_in": "r²SCAN+rVV10", "starting_structure": "a calculated one from the Materials Project"}, "ground_state": {"method": "r²SCAN+rVV10", "program": "our DFT code", "energy_above_hull_meV_per_atom": 0, "magnetic_order": "none"}, "notes_on_the_results": {"notes": ["Part of Tl 6p lies far down, among the s bands, which pull its lower mark down to −13.6 eV, and can pull its centre too, which comes out at −3.95 eV, so neither is given as a value.", "Part of Y 4d lies far down, among the s bands, which pull its lower mark down to −11.7 eV, and can pull its centre too, which comes out at −3.29 eV, so neither is given as a value.", "Part of P 3p lies far down, among the s bands, which pull its lower mark down to −12.8 eV, and can pull its centre too, which comes out at −7.37 eV, so neither is given as a value.", "The remaining notes are on the crystal's structure and ground state.", "Learned potentials relaxed some other structures of this formula and put them higher, and DFT didn't calculate them, so one may still be lower."]}, "run_times": {"this_property": ["Our DFT code, r²SCAN+rVV10 single point with density of states (48 atoms, 4×4×4 k-mesh, 9×9×9 k-mesh for the density of states): 12 min on 16 vCPUs (AMD EPYC)."]}}